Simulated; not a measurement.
{"formula": "Pb6(Te2O6)(TeO3)2Br4", "space_group": "C2/m", "property": "refractive index and optical absorption", "method": {"name": "r²SCAN by independent particles, moved to HSE06's gap, without excitons, local fields, phonons or spin–orbit coupling", "program": "dft", "known_error": "In our tests on 54 crystals with direct gaps over 1.2 eV, it missed the refractive index measured below the gap by 3% on average, while Abbe numbers were about a quarter too high, and absorption near the edge was often only half the measured."}, "notes": ["Local fields, which are strong in a molecule or a molecular ion, would lower the index most along its bonds, and can halve the birefringence. If p, d or f levels of Pb and Te form a band edge, spin–orbit coupling mixes them, which can brighten a weak or forbidden transition, though not one that parity forbids, and can shrink the spread between polarisations.", "The onsets share the error of HSE06's gap. In our tests on ten halides of Tl or Pb, HSE06 without spin–orbit coupling missed the measured gap by 0.3 eV on average, either way.", "In our tests on five halides of Tl or Pb, HSE06's gap with the coupling was 0.4 to 1.0 eV narrower than the measured one.", "Coordinates of k are in the reciprocal axes of the conventional cell.", "The remaining notes are on the crystal's structure and ground state.", "The gap in r²SCAN is typically 20 to 30% too narrow, by our tests.", "With spin–orbit coupling a gap in r²SCAN is usually too narrow, so it needn't be nearer the real one than the gap without."], "caution": "Some of these results are doubtful; see the notes after them.", "structure": {"cell": {"a": 17.074, "b": 5.701, "c": 11.133, "beta": 105.06}, "sites": [["Pb", "4i", 0.0253, 0, 0.2002], ["Pb", "4i", 0.2572, 0, 0.208], ["Pb", "4i", 0.3349, 0, 0.6112], ["Te", "4i", 0.1307, 0, 0.5823], ["Te", "4i", 0.3996, 0, 0.9484], ["Br", "4i", 0.182, 0, 0.8989], ["Br", "4i", 0.461, 0, 0.3074], ["O", "4g", 0, 0.287, 0], ["O", "4i", 0.1158, 0, 0.4102], ["O", "8j", 0.1313, 0.2688, 0.184], ["O", "8j", 0.2105, 0.2375, 0.6131]], "relaxed_in": "r²SCAN", "starting_structure": "a measured one from the Crystallography Open Database"}, "values": {"refractive_index_at_long_wavelengths": 2.22, "electronic_permittivity": 4.91, "refractive_index_at_589_nm": 2.31, "refractive_index_at_589_nm_by_polarisation": {"at 32° from c": 2.22, "along b": 2.34, "at 48° from a": 2.35}, "birefringence_at_long_wavelengths": 0.119, "birefringence_at_589_nm": 0.13, "abbe_number": 19, "onset_of_direct_absorption_at_1_per_μm_eV": 3.67, "onset_above_band_gap_eV": 0.07, "onset_of_direct_absorption_at_10_per_μm_eV": 4.33, "direct_absorption_at_589_nm_per_μm": 0, "efficiency_of_an_ideal_solar_cell_0.5_μm_thick_by_direct_absorption_percent": 0.6}, "ground_state": {"method": "r²SCAN", "program": "dft", "energy_above_hull_meV_per_atom": 0, "magnetic_order": "none"}, "notes_on_the_results": {"notes": ["Every transition is moved up by 0.57 eV, which makes the least direct gap 3.61 eV, as in HSE06. That is also its band gap, to within 0.02 eV.", "The transition across r²SCAN's least direct gap, at the zone-boundary point k = (0, 0, 0.5), is weak: its Kane energy 2|p|²/m is 0.76 eV, as a mean over polarisations. The first transition at that point whose mean Kane energy is 1 eV or more lies 0.89 eV higher.", "Some polarisation reaches 1 per μm at 3.61 eV, and at 4.09 eV all of them do, a spread of 0.48 eV. The first polarisation lies at 31° from a and the last along b, 90° apart.", "Up to 11 eV, the mean ε₂, smoothed, has a peak of 7.9 at 6.0 eV.", "Spin–orbit coupling, which is left out, narrows the least direct gap by 0.19 eV, and may move the onsets by as much."]}, "run_times": {"this_property": ["HSE06 single point with band energies (26 atoms, 15 k-points, bands at 9 k-points): 54 s on 16 vCPUs (AMD EPYC).", "r²SCAN single point with independent-particle optics (26 atoms, 36 k-points, 101 empty bands): 11 min on 4 vCPUs (AMD EPYC).", "r²SCAN single point with independent-particle optics (26 atoms, 36 k-points, 1 k-point for the optics, 47 empty bands): 24 s on 16 vCPUs (AMD EPYC).", "Together these used 66 vCPU-minutes."]}}